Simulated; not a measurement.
{"formula": "HfZr3Ga2", "space_group": "Fmm2", "property": "surface energy and work function", "of": {"face": "(0 1 0)", "terminations": ["HfZr, with Zr at 1.44 Å beneath it as cut", "Zr, with 2 Ga at 0.91 Å beneath it as cut"]}, "method": {"name": "r²SCAN on a slab", "program": "dft", "known_error": "In our r²SCAN tests, work functions were 0.2 eV too low on average and up to 0.7 (37 faces of 16 crystals), and five elements' mean surface energies within 21% of measurement; compounds' are untested."}, "notes": ["The surface stress is rough: in our test on one face of a metal, it went from 0.8 to 1.9 N/m with the mesh and the thickness.", "The cut breaks 19.5 Zr–Zr (2.88 to 3.59 Å), 15.6 Hf–Zr (3.39 to 3.59 Å), 7.8 Hf–Ga (2.86 Å) and 7.8 Zr–Ga (2.86 Å) bonds per nm², for the two new faces together.", "The slab's two sides differ, so its energy and stress are their means, and any pair of numbers is in the order of the terminations.", "The slab is bare and stoichiometric. A learned potential (PET-OMat) chose its cut and starting positions, from which r²SCAN relaxed it, with its middle held. A reconstruction may have been missed, and no other thickness was tried.", "The values leave out spin–orbit coupling."], "values": {"mean_surface_energy_J_per_m2": 2.05, "work_function_eV": [3.45, 3.33], "mean_tensile_surface_stress_averaged_over_directions_N_per_m": 1.6, "outer_atoms_move_out_from_slab_middle_A": [{"Hf": -0.17, "Zr": -0.04}, {"Zr": -0.31}]}, "structure": {"cell": {"a": 5.398, "b": 9.411, "c": 9.522}, "sites": [["Hf", "4a", 0, 0, 0], ["Zr", "4a", 0, 0, 0.3101], ["Zr", "8c", 0, 0.1529, 0.6545], ["Ga", "8b", 0.25, 0.25, 0.4047]], "relaxed_in": "r²SCAN", "starting_structure": "a calculated one from the Open Quantum Materials Database", "slab": {"atoms": 18, "thickness_A": 14.1, "surface_cell": {"a": 5.4, "b": 5.47, "gamma": 60.5}}}, "ground_state": {"method": "r²SCAN", "program": "dft", "energy_above_hull_meV_per_atom": 4, "magnetic_order": "none"}, "run_times": {"this_property": ["The learned potential PET-OMat, first guess at the structure, which DFT may not use (6 atoms): 9 s on 4 vCPUs (AMD EPYC).", "The learned potential PET-OMat, screening and relaxations of candidate slabs, 3 runs (at most 112 atoms): from 30 s (1 face) to 2.1 min (12 faces) on 16 vCPUs (AMD EPYC), summing to 3.2 min.", "r²SCAN relaxation in a fixed cell, 5 runs (49 k-points, cell with vacuum): from 16 s (18 atoms, 5 steps) to 3.0 min (24 atoms, 6 steps) on 16 vCPUs, summing to 6.8 min.", "r²SCAN single point, 7 runs: from 21 s (18 atoms, 121 k-points, cell with vacuum) to 2.4 min (24 atoms, 100 k-points, cell with vacuum) on 16 vCPUs, summing to 8.2 min.", "r²SCAN single point (6 atoms, 1,600 k-points): 2.4 min on 4 vCPUs (Intel Xeon).", "Together these used 5.1 vCPU-hours.", "These runs were for 5 cuts of its faces together."]}}